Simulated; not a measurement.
{"formula": "KOs2O6", "space_group": "Fd-3m", "property": "relaxed structure and ground state", "method": {"name": "rVV10", "program": "VASP 6.6.1", "in_general": "The crystal is relaxed with density functional theory in VASP, a plane-wave PAW code, using rVV10, a nonlocal van der Waals functional, with spin. DFT starts from a learned potential's guess (PET-MAD or PET-OMat) where that lies near the starting structure, and from the starting structure too where the guess goes far. A few collinear magnetic orders are tried wherever a moment survives, and the relaxation keeps the starting symmetry unless such an order lowers it. All this is at 0 K, for perfectly ordered crystals, without zero-point energy, spin–orbit coupling or a Hubbard U. VASP gives the energies, forces and stresses, and our own optimiser moves the atoms and the cell, with the stress corrected for the finite cutoff."}, "structure": {"origin_choice": 2, "cell": {"a": 10.229}, "sites": [["K", "8a", 0.125, 0.125, 0.125], ["Os", "16d", 0.5, 0.5, 0.5], ["O", "48f", 0.433, 0.125, 0.125]], "relaxed_in": "rVV10", "starting_structure": "a measured one from the Crystallography Open Database", "before_relaxation": {"space_group": "Fd-3m", "origin_choice": 2, "cell": {"a": 10.086}, "sites": [["K", "8a", 0.125, 0.125, 0.125], ["Os", "16d", 0.5, 0.5, 0.5], ["O", "48f", 0.436, 0.125, 0.125]]}}, "values": {"volume_Å3_per_atom": 14.87, "density_g_per_cm3": 6.4, "formation_energy_eV_per_atom": -1.364, "band_gap_eV": 0.0, "magnetic_order": "none"}, "measured": ["Measured at an unlisted temperature: a = 10.086 Å (Journal of Solid State Chemistry 179, 336, 2006; COD 1529026). The relaxed volume is 4.3% larger. In the measured cell, the relaxed fractional coordinates put every atom within 0.03 Å of its measured place."], "notes_on_the_results": {"notes": ["Relaxed KOs₂O₆: space group Fd-3m, 18 atoms in the primitive cell, 14.87 Å³ per atom, 6.40 g/cm³", "Neighbours: K has 18 O (6 at 3.15 and 12 at 3.67 Å). Os has 6 O at 1.93 Å [OsO₆ octahedron]. O has 2 Os at 1.93 Å (139° apart) and 3 K (1 at 3.15 and 2 at 3.67 Å). The shortest Os–Os distance is 3.62 Å.", "Formation energy: −1.364 eV per atom, from bcc K (space group Im-3m), hcp Os (space group P6_3/mmc) and O₂ molecules.", "Magnetism: no moments. No lower state came from starting with parallel or opposed spins.", "Band gap (rVV10): none, so it is a metal. The density of states at the Fermi level, averaged over about 0.1 eV, is 0.35 per eV per atom."]}, "run_times": {"this_calculation": ["VASP, rVV10 single point, 7 runs: from 26 s (18 atoms, 4×4×4 k-mesh, light settings) to 4.7 min (36 atoms, 32 k-points, spin-polarised, light settings) on 32 vCPUs, summing to 17 min.", "The learned potential PET-OMat, finite-difference Hessian to precondition DFT's relaxation (18 atoms): 9 s on 4 vCPUs (AMD EPYC).", "VASP, rVV10 relaxation (18 atoms, 4×4×4 k-mesh, 3 steps): 94 s on 32 vCPUs (AMD EPYC).", "VASP, rVV10 single point with band energies (18 atoms, 6×6×6 k-mesh, bands at 32 k-points): 1.7 min on 32 vCPUs (AMD EPYC).", "Together these used 11 vCPU-hours."]}}